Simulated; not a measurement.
{"material": "LaPd₃ on SiGe(110)", "family": "metallic compounds on silicon and germanium", "design": {"semiconductor": "SiGe", "face": "(110)", "contact": "LaPd3"}, "name": "LaPd₃ on SiGe(110)", "semiconductor": "SiGe", "semiconductor_face": "(110)", "contact": "LaPd3", "contact_structure": "relaxed from COD 1523422", "contact_space_group": "Pm-3m", "spin": "none, so any magnetic order is left out", "terminating_element": null, "segregated_element": null, "method": "Periodic cells of alternating semiconductor and contact, each with two interfaces and its own orientation of the contact, which takes the strain. The learned potential PET-MAD chose each cell's endings and arrangement. Our DFT code then relaxed all but the semiconductor's middle in r²SCAN (PAW, 480 eV). A barrier joins r²SCAN's Fermi level to the bulk's HSE06 band edges through the electrostatic potential in that middle, with spin–orbit coupling in the valence edge. It and the interface energy are means of the cell's two interfaces. The interface energy is against the bulk semiconductor and the strained contact, whose strain energy is the learned potential's, at the chemical potentials given, which are in the middle of any range that is left free, and against the pure element for any added atoms. That with no reservoir has each cell at the potentials that favour it least, of those that the two crystals allow. A relaxation has settled once its forces are under 0.12 eV/Å and the next step promises under 0.03 eV, or once they are under 0.35 eV/Å and two steps have gained under 0.03 eV.", "check_against_measurements": {"summary": "This method failed its comparison with measurements on such contacts. Against published barriers of 12 compound contacts on Si and Ge, half of them sputtered nitrides and most with one reading, it was 0.30 eV off (root mean square). The difference between two contacts was 0.36 eV off, which is worse than the 0.26 eV of predicting none, and had the right sign in only 7 of 18 pairs that differ by 0.2 eV or more. Three of the nitrides, including the worst miss, had an amorphous layer at the interface, which the calculation lacks, but it fails without them too. SiGe and interface energies are unchecked. So these values are this method's, and aren't known to be a real contact's.", "properties": {}}, "notes": ["every interface is clean and at 0 K; the search lets the outer 3 to 4 Å of each crystal mix, which for a reactive metal can take up most or all of the contact, as that may be only 11 Å thick", "the search is short and can miss the lowest arrangement, and the barriers have no image lowering or band bending", "the k-mesh is shifted to leave out the zone's centre, so states at a band's very edge aren't sampled; a negative barrier means that the Fermi level lies in the band, and its size is rough", "VASP supplied the band edges' small steps from the k-mesh to the true extrema, and the spin–orbit shift", "SiGe is an ordered crystal, which stands for the alloy with equal parts"], "caution": "Some of these results are doubtful; see the notes after them.", "electron_barrier_eV": 0.74, "hole_barrier_eV": 0.29, "hse06_band_gap_eV": 1.03, "interface_energy_J_per_m2": -0.22, "interface_energy_with_no_reservoir_J_per_m2": 0.2, "values_are": "means over the cells", "cells_without_a_result": 0, "barrier_standard_error_eV": 0.14, "barrier_standard_error_is": "from the 0.14 eV by which such a contact's cells usually scatter", "chemical_potentials_against_the_elements_eV": {"Si": 0.01, "Ge": 0.01, "La": -1.68, "Pd": -0.55}, "cells": [{"contact_face": "(100)", "contact_strains_percent": [4.3, -1.6], "area_angstrom2": 108.7, "formula": "Ge66La18Pd64Si68", "electron_barrier_eV": 0.74, "hole_barrier_eV": 0.29, "interface_energy_J_per_m2": -0.22, "k_mesh": [4, 2, 1], "largest_force_eV_per_angstrom": 0.08, "relaxation_settled": true, "thickest_mixed_layer_angstrom": 2.9, "contact_atoms": 82, "contact_atoms_over_3.6_angstrom_from_the_semiconductors": 36, "structure_from_the_learned_potential": {"lattice_angstrom": [[-7.841, 5.545, 0.0], [-3.921, -11.089, 0.0], [-3.025, 1.575, 39.584]], "species": ["Pd", "Pd", "Pd", "Pd", "Pd", "Pd", "La", "La", "La", "La", "La", "La", "Si", "Si", "Si", "Ge", "Ge", "Si", "Pd", "Pd", "Pd", "Pd", "Pd", "Pd", "Pd", "Ge", "Pd", "Ge", "Pd", "Ge", "Pd", "Pd", "Ge", "Si", "Si", "Si", "Ge", "Ge", "Ge", "Si", "Si", "Ge", "Ge", "Ge", "Si", "Si", "Si", "Ge", "Si", "Si", "Ge", "Ge", "Si", "Si", "Si", "Si", "Si", "Ge", "Ge", "Ge", "Ge", "Ge", "Si", "Si", "Si", "Si", "Si", "Ge", "Ge", "Ge", "Ge", "Ge", "Si", "Si", "Si", "Si", "Si", "Ge", "Ge", "Ge", "Ge", "Ge", "Si", "Si", "Si", "Si", "Si", "Ge", "Ge", "Ge", "Ge", "Ge", "Si", "Si", "Si", "Si", "Si", "Ge", "Ge", "Ge", "Ge", "Ge", "Si", "Si", "Si", "Si", "Si", "Ge", "Ge", "Ge", "Ge", "Ge", "Si", "Si", "Si", "Si", "Si", "Ge", "Ge", "Ge", "Ge", "Ge", "Ge", "Ge", "Si", "Si", "Si", "Ge", "Ge", "Si", "Ge", "Si", "Si", "Ge", "Ge", "Si", "Si", "Ge", "Si", "Ge", "Ge", "Si", "Si", "Ge", "Ge", "Pd", "Si", "Ge", "Ge", "Si", "Pd", "Si", "Pd", "Pd", "Pd", "Pd", "Ge", "Pd", "Pd", "Pd", "Pd", "Ge", "Pd", "Si", "Si", "Si", "Si", "Si", "La", "La", "La", "La", "Pd", "La", "La", "Pd", "Pd", "Pd", "Pd", "Pd", "Pd", "Pd", "Pd", "Pd", "Pd", "Pd", "Pd", "Pd", "Pd", "Pd", "Pd", "Pd", "La", "La", "La", "La", "La", "La", "Pd", "Pd", "Pd", "Pd", "Pd", "Pd", "Pd", "Pd", "Pd", "Pd", "Pd", "Pd", "Pd", "Pd", "Pd", "Pd", "Pd", "Pd"], "cartesian_positions_angstrom": [[-7.783, 1.484, -15.534], [-1.916, -0.369, -15.49], [-7.817, -7.702, -15.464], [-3.886, -5.909, -15.414], [-5.817, -2.21, -15.407], [-9.744, -4.032, -15.205], [-4.975, -8.602, -14.96], [-6.834, 4.22, -14.921], [-4.838, 0.572, -14.908], [-8.715, -1.247, -14.824], [-2.887, -3.163, -14.82], [-6.785, -4.947, -14.708], [-7.766, 1.47, -13.211], [-1.821, -0.437, -13.151], [-3.791, -5.865, -13.082], [-7.623, -7.677, -13.024], [-5.844, -2.334, -12.965], [-9.28, -3.698, -12.86], [-3.66, -10.156, -12.878], [-3.588, 1.026, -12.192], [-9.412, 0.094, -12.114], [-5.955, 2.589, -12.07], [-8.971, -5.908, -12.012], [-6.328, -0.082, -12.059], [-1.54, -2.663, -11.981], [-5.399, -8.716, -11.68], [-3.074, -7.738, -11.66], [-3.746, -1.431, -11.623], [-5.802, -6.227, -11.645], [-7.508, 4.39, -11.537], [-4.208, -3.89, -11.59], [-7.919, -2.261, -11.524], [-6.248, -3.685, -10.156], [-3.699, -5.87, -10.184], [-7.785, -5.512, -9.987], [-7.845, -0.187, -9.987], [-9.778, -3.957, -9.902], [-1.934, -4.123, -9.89], [-5.899, 1.344, -9.853], [-3.943, -0.035, -9.672], [-11.682, -5.458, -9.553], [-1.96, 1.284, -9.562], [-7.848, -6.868, -7.939], [-3.905, -6.881, -7.931], [-5.905, -2.796, -7.894], [-5.85, 2.756, -7.888], [-1.957, -2.815, -7.863], [-7.824, -1.36, -7.854], [-9.775, -2.721, -7.823], [-5.884, -8.24, -7.801], [-7.813, 4.1, -7.755], [-3.929, -1.463, -7.772], [-3.91, -0.008, -5.872], [-7.859, -5.552, -5.91], [-0.002, 0.003, -5.856], [-3.924, -5.546, -5.918], [-7.821, 0.009, -5.89], [-5.894, -4.166, -5.907], [-5.854, 1.392, -5.895], [-1.952, -4.175, -5.882], [-1.958, 1.402, -5.874], [-9.806, -4.148, -5.887], [-5.881, -8.317, -3.921], [-5.881, -2.772, -3.921], [-9.802, -2.772, -3.921], [-1.96, -2.772, -3.921], [-5.881, 2.772, -3.921], [-3.921, -1.386, -3.921], [-7.841, -6.931, -3.921], [-7.841, 4.158, -3.921], [-3.921, -6.931, -3.921], [-7.841, -1.386, -3.921], [-3.921, -5.545, -1.96], [-3.921, 0.0, -1.96], [-7.841, 0.0, -1.96], [-11.762, -5.545, -1.96], [-7.841, -5.545, -1.96], [-1.96, 1.386, -1.96], [-5.881, -4.158, -1.96], [-9.802, -4.158, -1.96], [-1.96, -4.158, -1.96], [-5.881, 1.386, -1.96], [-1.96, -2.772, 0.0], [-5.881, -8.317, 0.0], [-5.881, 2.772, 0.0], [-9.802, -2.772, 0.0], [-5.881, -2.772, 0.0], [-3.921, -6.931, 0.0], [-3.921, -1.386, 0.0], [-7.841, -1.386, 0.0], [-7.841, 4.158, 0.0], [-7.841, -6.931, 0.0], [-11.762, -5.545, 1.96], [-3.921, -5.545, 1.96], [-7.841, -5.545, 1.96], [-7.841, 0.0, 1.96], [-3.921, 0.0, 1.96], [-1.96, -4.158, 1.96], [-1.96, 1.386, 1.96], [-5.881, 1.386, 1.96], [-9.802, -4.158, 1.96], [-5.881, -4.158, 1.96], [-9.802, -2.772, 3.921], [-1.96, -2.772, 3.921], [-5.881, -2.772, 3.921], [-5.881, 2.772, 3.921], [-5.881, -8.317, 3.921], [-7.841, 4.158, 3.921], [-3.921, -6.931, 3.921], [-7.841, -6.931, 3.921], [-7.841, -1.386, 3.921], [-3.921, -1.386, 3.921], [-7.832, -0.002, 5.884], [-0.013, 0.008, 5.876], [-3.928, -0.024, 5.929], [-7.828, -5.534, 5.873], [-3.944, -5.55, 5.878], [-9.798, -4.161, 5.868], [-1.966, -4.179, 5.865], [-5.879, -4.132, 5.916], [-5.877, 1.386, 5.878], [-1.977, 1.389, 5.92], [-3.96, -6.968, 7.808], [-7.824, -6.942, 7.808], [-1.974, -2.769, 7.798], [-9.801, -2.744, 7.8], [-5.875, 2.804, 7.812], [-7.823, -1.385, 7.852], [-7.861, 4.172, 7.839], [-5.878, -2.78, 7.935], [-3.923, -1.367, 7.953], [-5.912, -8.382, 7.952], [-3.985, -5.546, 9.733], [-9.808, -4.172, 9.695], [-5.791, 1.436, 9.748], [-7.739, 0.047, 9.778], [-7.894, -5.613, 9.783], [-2.023, -4.134, 9.776], [-3.995, -10.99, 9.754], [-5.972, -4.197, 9.906], [-2.053, 1.459, 10.069], [-3.915, -0.113, 10.052], [-2.239, -2.43, 11.505], [-4.184, -7.077, 11.579], [-7.779, 4.182, 11.641], [-9.246, -0.402, 11.601], [-9.934, -2.809, 11.661], [-7.993, -6.939, 11.808], [-6.66, -0.842, 11.894], [-6.0, 2.594, 11.863], [-4.217, -1.311, 12.217], [-5.787, -3.413, 12.252], [-6.155, -8.507, 12.374], [-3.517, -4.118, 12.78], [-3.657, -9.525, 13.172], [-8.039, -2.563, 13.09], [-9.095, -5.079, 13.128], [-5.636, -5.862, 13.261], [-8.622, 2.047, 13.152], [-1.683, -0.497, 13.292], [-6.131, 0.927, 13.561], [-3.721, 0.987, 13.657], [-2.798, -6.808, 13.777], [-8.396, -0.215, 14.03], [-2.836, -2.38, 14.222], [-7.215, 5.012, 14.241], [-7.055, -4.334, 14.354], [-4.914, -7.892, 14.438], [-7.907, -7.126, 15.644], [-5.875, -1.526, 15.764], [-9.818, -3.434, 16.027], [-4.038, -5.178, 16.078], [-4.829, 1.207, 16.141], [-7.858, 2.178, 16.081], [-1.917, 0.355, 16.229], [-8.922, -0.646, 16.312], [-10.799, -6.223, 16.55], [-2.994, -2.443, 16.54], [-6.91, -4.276, 16.632], [-4.969, -8.005, 16.737], [-3.846, -9.9, 18.359], [-5.831, 2.969, 18.201], [-4.059, -0.555, 18.238], [-1.976, -4.358, 18.262], [-7.919, -2.376, 18.267], [-6.011, -6.137, 18.346], [-7.064, -8.911, 18.239], [-1.027, -1.561, 18.33], [-6.847, 0.266, 18.075], [-4.945, -3.34, 18.291], [-2.899, -7.073, 18.274], [-8.855, -5.304, 18.266], [-2.031, 0.32, 20.34], [-7.85, 2.107, 20.29], [-5.953, -1.544, 20.313], [-3.97, -5.252, 20.359], [-9.831, -3.386, 20.379], [-7.897, -7.087, 20.37], [-4.951, -8.019, 20.275], [-10.817, -6.19, 20.347], [-4.958, 1.222, 20.362], [-2.982, -2.479, 20.314], [-8.868, -0.626, 20.355], [-6.92, -4.308, 20.353], [-4.011, -9.794, 22.424], [-5.961, 3.076, 22.368], [-3.984, -0.638, 22.34], [-1.96, -4.352, 22.359], [-7.88, -2.474, 22.413], [-5.872, -6.205, 22.437], [-6.832, -8.916, 22.456], [-0.987, -1.549, 22.357], [-6.913, 0.279, 22.41], [-4.974, -3.404, 22.407], [-3.02, -7.107, 22.499], [-8.885, -5.195, 22.418]]}, "structure_relaxed_in_r2scan": {"lattice_angstrom": [[-7.841, 5.545, 0.0], [-3.921, -11.089, 0.0], [-3.019, 1.559, 39.543]], "species": ["Pd", "Pd", "Pd", "Pd", "Pd", "Pd", "La", "La", "La", "La", "La", "La", "Si", "Si", "Si", "Ge", "Ge", "Si", "Pd", "Pd", "Pd", "Pd", "Pd", "Pd", "Pd", "Ge", "Pd", "Ge", "Pd", "Ge", "Pd", "Pd", "Ge", "Si", "Si", "Si", "Ge", "Ge", "Ge", "Si", "Si", "Ge", "Ge", "Ge", "Si", "Si", "Si", "Ge", "Si", "Si", "Ge", "Ge", "Si", "Si", "Si", "Si", "Si", "Ge", "Ge", "Ge", "Ge", "Ge", "Si", "Si", "Si", "Si", "Si", "Ge", "Ge", "Ge", "Ge", "Ge", "Si", "Si", "Si", "Si", "Si", "Ge", "Ge", "Ge", "Ge", "Ge", "Si", "Si", "Si", "Si", "Si", "Ge", "Ge", "Ge", "Ge", "Ge", "Si", "Si", "Si", "Si", "Si", "Ge", "Ge", "Ge", "Ge", "Ge", "Si", "Si", "Si", "Si", "Si", "Ge", "Ge", "Ge", "Ge", "Ge", "Si", "Si", "Si", "Si", "Si", "Ge", "Ge", "Ge", "Ge", "Ge", "Ge", "Ge", "Si", "Si", "Si", "Ge", "Ge", "Si", "Ge", "Si", "Si", "Ge", "Ge", "Si", "Si", "Ge", "Si", "Ge", "Ge", "Si", "Si", "Ge", "Ge", "Pd", "Si", "Ge", "Ge", "Si", "Pd", "Si", "Pd", "Pd", "Pd", "Pd", "Ge", "Pd", "Pd", "Pd", "Pd", "Ge", "Pd", "Si", "Si", "Si", "Si", "Si", "La", "La", "La", "La", "Pd", "La", "La", "Pd", "Pd", "Pd", "Pd", "Pd", "Pd", "Pd", "Pd", "Pd", "Pd", "Pd", "Pd", "Pd", "Pd", "Pd", "Pd", "Pd", "La", "La", "La", "La", "La", "La", "Pd", "Pd", "Pd", "Pd", "Pd", "Pd", "Pd", "Pd", "Pd", "Pd", "Pd", "Pd", "Pd", "Pd", "Pd", "Pd", "Pd", "Pd"], "cartesian_positions_angstrom": [[-7.792, 1.513, -15.459], [-1.935, -0.375, -15.499], [-7.813, -7.673, -15.458], [-3.884, -5.883, -15.369], [-5.834, -2.203, -15.354], [-9.735, -3.994, -15.178], [-4.954, -8.588, -14.929], [-6.829, 4.273, -14.907], [-4.856, 0.607, -14.916], [-8.737, -1.224, -14.798], [-2.901, -3.147, -14.829], [-6.801, -4.948, -14.709], [-7.746, 1.49, -13.138], [-1.776, -0.448, -13.17], [-3.777, -5.841, -13.038], [-7.62, -7.676, -13.019], [-5.835, -2.328, -12.905], [-9.271, -3.673, -12.843], [-3.639, -10.16, -12.792], [-3.552, 0.996, -12.268], [-9.399, 0.089, -12.041], [-5.894, 2.603, -12.009], [-8.94, -5.87, -11.964], [-6.256, -0.048, -12.013], [-1.59, -2.693, -11.972], [-5.417, -8.684, -11.683], [-3.051, -7.729, -11.67], [-3.736, -1.405, -11.604], [-5.845, -6.191, -11.613], [-7.531, 4.329, -11.56], [-4.193, -3.896, -11.547], [-7.91, -2.208, -11.52], [-6.27, -3.667, -10.146], [-3.711, -5.896, -10.174], [-7.778, -5.494, -9.94], [-7.854, -0.215, -9.972], [-9.84, -4.051, -9.928], [-1.956, -4.167, -9.839], [-5.95, 1.321, -9.808], [-3.96, -0.006, -9.653], [-11.734, -5.512, -9.572], [-1.976, 1.297, -9.569], [-7.839, -6.884, -7.934], [-3.9, -6.893, -7.928], [-5.887, -2.797, -7.885], [-5.861, 2.775, -7.872], [-1.962, -2.802, -7.844], [-7.839, -1.386, -7.859], [-9.779, -2.766, -7.858], [-5.876, -8.252, -7.785], [-7.832, 4.101, -7.739], [-3.929, -1.447, -7.759], [-3.911, 0.003, -5.86], [-7.855, -5.555, -5.909], [0.001, 0.007, -5.846], [-3.921, -5.552, -5.913], [-7.83, 0.002, -5.894], [-5.888, -4.175, -5.908], [-5.864, 1.384, -5.896], [-1.959, -4.18, -5.877], [-1.956, 1.396, -5.866], [-9.803, -4.155, -5.894], [-5.881, -8.317, -3.921], [-5.881, -2.772, -3.921], [-9.802, -2.772, -3.921], [-1.96, -2.772, -3.921], [-5.881, 2.772, -3.921], [-3.921, -1.386, -3.921], [-7.841, -6.931, -3.921], [-7.841, 4.158, -3.921], [-3.921, -6.931, -3.921], [-7.841, -1.386, -3.921], [-3.921, -5.545, -1.96], [-3.921, 0.0, -1.96], [-7.841, 0.0, -1.96], [-11.762, -5.545, -1.96], [-7.841, -5.545, -1.96], [-1.96, 1.386, -1.96], [-5.881, -4.158, -1.96], [-9.802, -4.158, -1.96], [-1.96, -4.158, -1.96], [-5.881, 1.386, -1.96], [-1.96, -2.772, 0.0], [-5.881, -8.317, 0.0], [-5.881, 2.772, 0.0], [-9.802, -2.772, 0.0], [-5.881, -2.772, 0.0], [-3.921, -6.931, 0.0], [-3.921, -1.386, 0.0], [-7.841, -1.386, 0.0], [-7.841, 4.158, 0.0], [-7.841, -6.931, 0.0], [-11.762, -5.545, 1.96], [-3.921, -5.545, 1.96], [-7.841, -5.545, 1.96], [-7.841, 0.0, 1.96], [-3.921, 0.0, 1.96], [-1.96, -4.158, 1.96], [-1.96, 1.386, 1.96], [-5.881, 1.386, 1.96], [-9.802, -4.158, 1.96], [-5.881, -4.158, 1.96], [-9.802, -2.772, 3.921], [-1.96, -2.772, 3.921], [-5.881, -2.772, 3.921], [-5.881, 2.772, 3.921], [-5.881, -8.317, 3.921], [-7.841, 4.158, 3.921], [-3.921, -6.931, 3.921], [-7.841, -6.931, 3.921], [-7.841, -1.386, 3.921], [-3.921, -1.386, 3.921], [-7.826, -0.001, 5.883], [-0.007, -0.0, 5.882], [-3.921, -0.025, 5.922], [-7.821, -5.533, 5.865], [-3.94, -5.548, 5.871], [-9.795, -4.169, 5.857], [-1.962, -4.185, 5.863], [-5.877, -4.136, 5.911], [-5.872, 1.385, 5.879], [-1.97, 1.379, 5.91], [-3.954, -6.978, 7.794], [-7.806, -6.95, 7.786], [-1.964, -2.77, 7.789], [-9.794, -2.749, 7.78], [-5.86, 2.803, 7.811], [-7.816, -1.384, 7.851], [-7.846, 4.162, 7.853], [-5.869, -2.78, 7.924], [-3.92, -1.367, 7.948], [-5.901, -8.397, 7.939], [-3.982, -5.571, 9.722], [-9.802, -4.201, 9.664], [-5.772, 1.452, 9.772], [-7.712, 0.059, 9.772], [-7.868, -5.616, 9.754], [-2.019, -4.125, 9.793], [-3.984, -11.027, 9.79], [-5.956, -4.196, 9.906], [-2.041, 1.444, 10.056], [-3.901, -0.106, 10.032], [-2.275, -2.451, 11.539], [-4.148, -7.098, 11.589], [-7.785, 4.111, 11.689], [-9.244, -0.411, 11.566], [-9.875, -2.834, 11.6], [-7.966, -6.888, 11.789], [-6.665, -0.861, 11.897], [-5.916, 2.612, 11.892], [-4.217, -1.271, 12.203], [-5.822, -3.425, 12.243], [-6.151, -8.514, 12.366], [-3.621, -4.037, 12.915], [-3.64, -9.447, 13.107], [-8.04, -2.575, 13.098], [-9.09, -5.044, 13.129], [-5.631, -5.899, 13.263], [-8.699, 1.978, 13.152], [-1.719, -0.394, 13.252], [-6.188, 0.923, 13.564], [-3.791, 1.046, 13.663], [-2.785, -6.688, 13.801], [-8.348, -0.244, 14.046], [-2.796, -2.301, 14.246], [-7.245, 5.098, 14.186], [-7.039, -4.358, 14.366], [-4.903, -7.9, 14.427], [-7.923, -7.126, 15.684], [-5.858, -1.523, 15.74], [-9.836, -3.423, 16.01], [-4.046, -5.182, 16.083], [-4.852, 1.224, 16.143], [-7.877, 2.175, 16.076], [-1.936, 0.346, 16.186], [-8.905, -0.636, 16.318], [-10.801, -6.218, 16.48], [-2.986, -2.438, 16.551], [-6.93, -4.277, 16.643], [-4.991, -7.995, 16.712], [-3.862, -9.905, 18.328], [-5.858, 2.99, 18.202], [-4.07, -0.546, 18.227], [-1.965, -4.366, 18.265], [-7.932, -2.379, 18.266], [-6.022, -6.139, 18.339], [-7.071, -8.907, 18.231], [-1.0, -1.559, 18.313], [-6.856, 0.27, 18.086], [-4.946, -3.338, 18.278], [-2.914, -7.08, 18.267], [-8.89, -5.307, 18.257], [-2.027, 0.328, 20.308], [-7.851, 2.114, 20.285], [-5.942, -1.54, 20.301], [-3.967, -5.25, 20.358], [-9.839, -3.385, 20.37], [-7.899, -7.086, 20.357], [-4.95, -8.015, 20.258], [-10.832, -6.172, 20.354], [-4.952, 1.224, 20.368], [-2.968, -2.477, 20.279], [-8.875, -0.63, 20.351], [-6.909, -4.306, 20.348], [-4.02, -9.783, 22.4], [-5.952, 3.079, 22.353], [-3.95, -0.656, 22.32], [-1.972, -4.346, 22.364], [-7.88, -2.476, 22.405], [-5.875, -6.195, 22.421], [-6.826, -8.911, 22.433], [-1.013, -1.541, 22.349], [-6.946, 0.275, 22.387], [-4.953, -3.403, 22.405], [-3.019, -7.105, 22.483], [-8.866, -5.198, 22.401]]}}], "notes_on_the_results": {"notes": ["in its cell the two crystals have mixed, so the interface isn't abrupt: the barrier there is that of the mixed layer found, and not of the contact's own crystal and face, and the interface energy includes the heat of that reaction, as far as this thin cell and short search let it go", "the search could add or remove atoms at the chemical potentials given, as if from a reservoir, and the interface energy includes what that gained; had the two crystals been their only source, with pure elements left over, the same cells would give 0.20 J/m², or less if those elements reacted in turn"]}, "run_times": ["structure search with the learned potential PET-MAD, 5 runs (82 to 216 atoms): 387 to 1,332 s each on 16 vCPUs (AMD EPYC, Intel Xeon).", "r²SCAN relaxation in our DFT code (216 atoms): 273 s on 60 vCPUs (Intel Xeon).", "r²SCAN single point in our DFT code (216 atoms): 821 s on 60 vCPUs (Intel Xeon)."]}